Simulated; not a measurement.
{"property": "hyperfine couplings of a paramagnetic defect, as ESR and ENDOR would see them", "host": "θ-Al₂O₃", "formula": "Al2O3", "defect": "a vacancy of Al", "symbol": "v_Al", "charge": 0, "spin_S": "3/2", "lies_on": "site 1 of Al's 2 kinds (4 O at a mean 1.77 Å in the crystal)", "method": "Every coupling is calculated by DFT, and not measured, in the plane-wave PAW program VASP 6.6.1 (a patched build), with the tensors as in Szász, Hornos, Marsman and Gali (Phys. Rev. B 88, 075202). Each is under its method's name: the screened hybrid HSE06; DD-PBE0, an unscreened hybrid with a share of 1/ε∞ = 0.332 of exact exchange (with ε∞ from r²SCAN in our DFT code); the meta-GGA r²SCAN; or the GGA PBEsol. With less exact exchange a trapped carrier tends to spread further. The cell has 190 sites, on r²SCAN's lattice from our DFT code, with the Γ point alone, a cutoff of 400 eV and the PAW files Al_GW and O. The starting structure and the spin came from an earlier search over sites, shapes and spins, in r²SCAN and HSE06 in our DFT code. HSE06 relaxed it at that spin, aiming at forces under 0.05 eV/Å. Each method was then made self-consistent at that one structure and spin, from HSE06's orbitals. The contact term includes VASP's perturbative term for the core's polarisation at O, which VASP finds with a GGA's potential in every method. It leaves out the frozen core's polarisation at Al. No zero-field splitting is given, since this method can't give one for spins on heavier atoms or on separate anions. The calculation is scalar-relativistic, with no spin–orbit coupling, and so has no g shift and no orbital term. It has no vibrations either. Nuclear spins, moments and abundances are from EasySpin's table, after Stone (IAEA INDC(NDS)-0658 and 0650).", "lab_check": "For nuclei other than transition-metal guests' own, the method passed its check against 73 measured couplings of 45 centres: HSE06's median error in a coupling's size was 7%, with 65 within 30%. DD-PBE0's was 7%, r²SCAN's 10% and PBEsol's 19%. HSE06's median error in 16 measured quadrupole couplings' sizes was 8%, and 58 of 71 centres had the point group of their source's model. Signs weren't checked, and many of the measured values were read from abstracts or from others' tables. Another 8 measured centres have no finished calculation.", "known_error": "In tests in HSE06 on a few centres, the largest coupling of the atom with the most spin changed by up to 7% in a cell twice as large (5 centres, in SiC, AlN, Si₃N₄ and HfO₂), by up to 3% with a higher cutoff and finer grids (9 centres), and by under 1% when relaxed further (10). In the first two of those tests, weaker couplings changed by up to 11% and 6%. All of those were at the Γ point. For five more centres in smaller cells of InGaZnO₄, In₂O₃ and ZnO, three of them at a mean-value point, the higher cutoff and finer grids changed none by over 4%. In narrower gaps the spin reaches further, and the errors are larger: for Se⁺ in Si, in PBEsol, 512 sites on a mesh changed the nearest Si's coupling by about 20%, and a weaker one by over a factor of two. Each PAW file was tested on a few small radicals or free ions, against all-electron X2C in PySCF in the same functional, with the coupling's operator by our own code. Each isotope below has VASP's error in a for the worst test with s-like spin, and for the worst with pure p or d spin, whose a comes from polarisation alone, where there was such a test. Those errors are percentages of the all-electron HSE06 value, and a positive one lies on the side away from zero. With p or d spin, much of r²SCAN's and PBEsol's difference from HSE06 in a is this error in the core's treatment, so b and the atoms' spins compare the functionals more fairly. The field gradients weren't tested in that way. Quadrupole couplings of B, Zn, Ga, Ge and In may be somewhat off. Searching 61 defects again, with three times the random moves, found a lower state at 7 of their 183 stable charges (4%).", "definitions": "Couplings are for H = S·A·I, with the state's whole spin S, and include the sign of the isotope's magnetic moment. The isotropic part a is the contact term. The axial part b is half of the dipolar principal value of largest size, so an axial tensor has a + 2b along its axis and a − b across it. At g = 2, 28.0 MHz splits a line by 1 mT. Vzz is the electric field gradient's principal value of largest size, and η is |Vxx − Vyy|/|Vzz|. In the methods other than HSE06, b and Vzz are from the principal values whose axes lie nearest to HSE06's. An atom's spin is the net spin, in electrons, of all the space that is nearer to it than to any other atom, so a vacancy's is shared among its neighbours. The parts by angular momentum are those within its PAW sphere, which misses much of a diffuse orbital and can take in some of a neighbour's. Places are in Å from the defect's middle. They and the axes are in the Cartesian frame of the primitive cell below. A small v is a vacancy.", "notes": ["Another state, with Sz = 1/2, was relaxed too, and in HSE06 lies 0.00 eV above this one, which is too close to tell which is the ground state. That one has opposed spins, and so is a mixture of spin states, whose own energies usually lie further apart.", "The quadrupole coupling of Al may be somewhat too small, through its PAW file."], "structure_in_HSE06": {"in_words": "One Al lies between the sites, with 6 O at 1.82 to 1.95 Å. A 4-fold site of Al is empty, 1.75 Å from the Al. A 4-fold site of Al is empty, 1.75 Å from the Al. The two empty sites are 3.49 Å apart. A host's atom between the sites, with an empty site beside it, has sometimes just swung aside, with its bonds whole.", "atoms_as_element_x_y_z_spin": ["Al 0.00 -0.08 0.00 -0.01", "O -0.34 -1.35 1.26 0.02", "O 0.34 -1.35 -1.26 0.02", "O -0.28 1.47 1.08 0.49", "O 0.28 1.47 -1.08 0.49", "O -1.12 0.05 -3.41 0.91", "O 1.12 0.03 3.41 0.91", "O -1.93 0.04 -0.21 0.00", "O 1.94 0.04 0.21 0.00"]}, "spin_on_all_atoms_by_element": {"HSE06": {"Al": -0.04, "O": 3.04}, "DD-PBE0": {"Al": -0.05, "O": 3.05}, "r²SCAN": {"Al": -0.05, "O": 3.05}, "PBEsol": {"Al": -0.03, "O": 3.03}}, "isotopes": {"²⁷Al": {"I": "5/2", "γ/2π_MHz/T": 11.103, "Q_barn": 0.1466, "natural_abundance_percent": 100.0, "tests_on_radicals": {"with s-like spin": {"all_electron_a_in_HSE06_MHz": 640, "VASP's_error_percent": {"HSE06": -1, "r²SCAN": -5, "PBEsol": 0}}, "with pure p spin": {"all_electron_a_in_HSE06_MHz": -118, "VASP's_error_percent": {"HSE06": 4, "r²SCAN": 11, "PBEsol": -4}}, "VASP's_error_in_b_in_HSE06_percent": 0}}, "¹⁷O": {"I": "5/2", "γ/2π_MHz/T": -5.774, "Q_barn": -0.0256, "natural_abundance_percent": 0.038, "tests_on_radicals": {"with s-like spin": {"all_electron_a_in_HSE06_MHz": -275, "VASP's_error_percent": {"HSE06": 3, "r²SCAN": 15, "PBEsol": 6}}, "with pure p spin": {"all_electron_a_in_HSE06_MHz": -58.8, "VASP's_error_percent": {"HSE06": 5, "r²SCAN": 69, "PBEsol": 19}}, "VASP's_error_in_b_in_HSE06_percent": 2}}}, "about_the_shells": "No symmetry was imposed on the runs. The approximate point group has those of the crystal's operations that keep the nearby atoms within 0.07 Å (0.2 Å in a flexible network, if its bonds match), and the main spins and their couplings within 15%, in HSE06 or on a mesh if one was run. Spins and tensors are averaged over it, since the supercell and its k-point often have less symmetry than the defect. Where they split like nuclei by more than that, the group found is too low. A shell is the nuclei of one element that lie about as far from the defect's middle and whose principal values match within about 5% of the largest, by symmetry or by chance. Its values are their mean, and its place, neighbours and axis are those of one of them. Only the defect's own atoms, those with the most spin and the most strongly coupled are given, and none that lies nearly as close to the defect's image in the next cell. The values are for one frozen structure, whose spin can be gathered on fewer atoms than ESR finds. A real centre that hops or tunnels between like distortions shows their average, and one on another of the host's sites may differ.", "approximate_point_group": "C2", "shells": [{"nucleus": "²⁷Al", "count": 1, "role": "the defect's own", "place_Å": "0.00 -0.08 0.00", "from_the_nearest_atom_with_the_most_spin_Å": 3.58, "neighbours": "6 O at 1.82 to 1.95 Å", "spin_on_each_atom": {"HSE06": -0.009, "DD-PBE0": -0.011, "r²SCAN": -0.009, "PBEsol": -0.006}, "spin_in_its_sphere_in_HSE06": {"s": -0.003, "p": -0.005, "d": -0.002}, "isotropic_a_MHz": {"HSE06": -8.38, "DD-PBE0": -9.23, "r²SCAN": -7.35, "PBEsol": -6.98}, "axial_b_MHz": {"HSE06": 0.36, "DD-PBE0": 0.39, "r²SCAN": 0.3, "PBEsol": 0.23}, "principal_values_in_HSE06_MHz": [-8.91, -8.57, -7.67], "axis_of_b_in_HSE06": "0.02 0.00 1.00", "quadrupole_coupling_eQVzz/h_MHz": {"HSE06": 6.21, "DD-PBE0": 6.24, "r²SCAN": 5.98, "PBEsol": 6.15}, "η_in_HSE06": 0.53}, {"nucleus": "¹⁷O", "count": 2, "role": "the one with the most spin in HSE06", "place_Å": "-1.12 0.05 -3.41", "neighbours": "2 Al at 1.90 Å", "spin_on_each_atom": {"HSE06": 0.907, "DD-PBE0": 0.923, "r²SCAN": 0.868, "PBEsol": 0.762}, "spin_in_its_sphere_in_HSE06": {"s": 0.013, "p": 0.714}, "isotropic_a_MHz": {"HSE06": -15.6, "DD-PBE0": -17.4, "r²SCAN": -33.8, "PBEsol": -9.67}, "core's_part_of_a_in_HSE06_MHz": 37.3, "axial_b_MHz": {"HSE06": -44.5, "DD-PBE0": -45.1, "r²SCAN": -43.0, "PBEsol": -36.8}, "principal_values_in_HSE06_MHz": [-105, 29.1, 28.7], "axis_of_b_in_HSE06": "0.88 -0.01 0.48", "quadrupole_coupling_eQVzz/h_MHz": {"HSE06": -15.6, "DD-PBE0": -15.9, "r²SCAN": -14.9, "PBEsol": -12.5}, "η_in_HSE06": 0.23}, {"nucleus": "¹⁷O", "count": 2, "place_Å": "0.28 1.47 -1.08", "from_the_nearest_atom_with_the_most_spin_Å": 3.06, "neighbours": "3 Al at 1.80 to 1.93 Å", "spin_on_each_atom": {"HSE06": 0.486, "DD-PBE0": 0.495, "r²SCAN": 0.462, "PBEsol": 0.427}, "spin_in_its_sphere_in_HSE06": {"s": 0.01, "p": 0.414}, "isotropic_a_MHz": {"HSE06": -16.9, "DD-PBE0": -19.2, "r²SCAN": -23.9, "PBEsol": -9.54}, "core's_part_of_a_in_HSE06_MHz": 22.5, "axial_b_MHz": {"HSE06": -26.6, "DD-PBE0": -27.3, "r²SCAN": -25.2, "PBEsol": -22.6}, "principal_values_in_HSE06_MHz": [-70.1, 9.89, 9.46], "axis_of_b_in_HSE06": "-0.17 0.23 0.96", "quadrupole_coupling_eQVzz/h_MHz": {"HSE06": -6.77, "DD-PBE0": -7.06, "r²SCAN": -6.15, "PBEsol": -5.16}, "η_in_HSE06": 0.43}, {"nucleus": "²⁷Al", "count": 4, "place_Å": "-0.74 1.54 -4.51", "from_the_nearest_atom_with_the_most_spin_Å": 1.9, "neighbours": "6 O at 1.85 to 2.02 Å", "spin_on_each_atom": {"HSE06": -0.005, "DD-PBE0": -0.005, "r²SCAN": -0.006, "PBEsol": -0.005}, "spin_in_its_sphere_in_HSE06": {"s": -0.003, "p": -0.005, "d": -0.001}, "isotropic_a_MHz": {"HSE06": -8.03, "DD-PBE0": -8.12, "r²SCAN": -8.17, "PBEsol": -7.8}, "axial_b_MHz": {"HSE06": 0.41, "DD-PBE0": 0.4, "r²SCAN": 0.35, "PBEsol": 0.34}, "principal_values_in_HSE06_MHz": [-8.52, -8.36, -7.22], "axis_of_b_in_HSE06": "0.17 0.75 -0.64", "quadrupole_coupling_eQVzz/h_MHz": {"HSE06": 3.44, "DD-PBE0": 3.49, "r²SCAN": 3.22, "PBEsol": 3.33}, "η_in_HSE06": 0.3}, {"nucleus": "¹⁷O", "count": 4, "place_Å": "-2.58 1.48 -5.06", "from_the_nearest_atom_with_the_most_spin_Å": 2.63, "neighbours": "4 Al at 1.81 to 2.03 Å", "spin_on_each_atom": {"HSE06": 0.028, "DD-PBE0": 0.025, "r²SCAN": 0.034, "PBEsol": 0.043}, "spin_in_its_sphere_in_HSE06": {"s": 0.001, "p": 0.025}, "isotropic_a_MHz": {"HSE06": -2.16, "DD-PBE0": -2.34, "r²SCAN": -2.66, "PBEsol": -1.47}, "core's_part_of_a_in_HSE06_MHz": 1.37, "axial_b_MHz": {"HSE06": -1.81, "DD-PBE0": -1.64, "r²SCAN": -2.15, "PBEsol": -2.47}, "principal_values_in_HSE06_MHz": [-5.78, -0.36, -0.34], "axis_of_b_in_HSE06": "0.48 -0.55 0.68", "quadrupole_coupling_eQVzz/h_MHz": {"HSE06": -0.99, "DD-PBE0": -1.0, "r²SCAN": -0.93, "PBEsol": -0.91}, "η_in_HSE06": 0.64}, {"nucleus": "²⁷Al", "count": 2, "place_Å": "0.71 2.88 1.59", "from_the_nearest_atom_with_the_most_spin_Å": 3.4, "neighbours": "4 O at 1.75 to 1.79 Å", "spin_on_each_atom": {"HSE06": -0.003, "DD-PBE0": -0.004, "r²SCAN": -0.003, "PBEsol": -0.001}, "spin_in_its_sphere_in_HSE06": {"s": -0.002, "p": -0.003, "d": 0.001}, "isotropic_a_MHz": {"HSE06": -5.24, "DD-PBE0": -5.5, "r²SCAN": -5.31, "PBEsol": -4.5}, "axial_b_MHz": {"HSE06": -0.23, "DD-PBE0": -0.23, "r²SCAN": -0.22, "PBEsol": -0.24}, "principal_values_in_HSE06_MHz": [-5.71, -5.22, -4.79], "quadrupole_coupling_eQVzz/h_MHz": {"HSE06": -7.61, "DD-PBE0": -7.68, "r²SCAN": -7.25, "PBEsol": -7.3}, "η_in_HSE06": 0.26}, {"nucleus": "²⁷Al", "count": 2, "place_Å": "-2.21 1.48 1.01", "from_the_nearest_atom_with_the_most_spin_Å": 4.35, "neighbours": "6 O at 1.86 to 2.03 Å", "spin_on_each_atom": {"HSE06": -0.003, "DD-PBE0": -0.003, "r²SCAN": -0.003, "PBEsol": -0.002}, "spin_in_its_sphere_in_HSE06": {"s": -0.001, "p": -0.002}, "isotropic_a_MHz": {"HSE06": -3.62, "DD-PBE0": -3.7, "r²SCAN": -3.81, "PBEsol": -3.36}, "axial_b_MHz": {"HSE06": 0.29, "DD-PBE0": 0.28, "r²SCAN": 0.26, "PBEsol": 0.26}, "principal_values_in_HSE06_MHz": [-4.04, -3.77, -3.04], "axis_of_b_in_HSE06": "0.99 -0.13 -0.03", "quadrupole_coupling_eQVzz/h_MHz": {"HSE06": -5.17, "DD-PBE0": -5.25, "r²SCAN": -4.84, "PBEsol": -4.78}, "η_in_HSE06": 0.46}, {"nucleus": "¹⁷O", "count": 2, "place_Å": "-1.06 1.48 4.10", "from_the_nearest_atom_with_the_most_spin_Å": 2.7, "neighbours": "3 Al at 1.75 to 1.85 Å", "spin_on_each_atom": {"HSE06": 0.02, "DD-PBE0": 0.017, "r²SCAN": 0.026, "PBEsol": 0.039}, "spin_in_its_sphere_in_HSE06": {"s": 0.001, "p": 0.018}, "isotropic_a_MHz": {"HSE06": -1.63, "DD-PBE0": -1.68, "r²SCAN": -2.02, "PBEsol": -1.44}, "core's_part_of_a_in_HSE06_MHz": 0.98, "axial_b_MHz": {"HSE06": -1.18, "DD-PBE0": -1.05, "r²SCAN": -1.53, "PBEsol": -2.09}, "principal_values_in_HSE06_MHz": [-3.99, -0.67, -0.23], "axis_of_b_in_HSE06": "-0.60 0.41 0.68", "quadrupole_coupling_eQVzz/h_MHz": {"HSE06": 3.68, "DD-PBE0": 3.72, "r²SCAN": 3.43, "PBEsol": 3.2}, "η_in_HSE06": 0.3}], "agreement_between_methods": {"about": "Each is against HSE06. The overlap is 1 − Σ|s − s′|/Σ(|s| + |s′|) over all atoms, and is 1 where their spins are the same. The counts and the mean are over the shells above that have a principal value of 5 MHz or more in HSE06, and the mean is of the changes' sizes, in the principal value whose axis lies nearest to that of HSE06's largest.", "DD-PBE0": {"overlap_of_the_atoms'_spins": 0.98, "shells_with_the_same_sign_of_a": "6 of 6", "same_strongest_shell": true, "mean_change_in_the_largest_principal_value_percent": 4}, "r²SCAN": {"overlap_of_the_atoms'_spins": 0.96, "shells_with_the_same_sign_of_a": "6 of 6", "same_strongest_shell": true, "mean_change_in_the_largest_principal_value_percent": 9}, "PBEsol": {"overlap_of_the_atoms'_spins": 0.87, "shells_with_the_same_sign_of_a": "6 of 6", "same_strongest_shell": true, "mean_change_in_the_largest_principal_value_percent": 14}}, "host_crystal": {"space_group": "C2/m", "primitive_cell_Å": ["0.0000 2.9100 0.0000", "-1.3533 0.0000 5.4554", "5.9045 -1.4550 -0.0128"], "supercell_matrix": [[4, -1, 0], [1, -1, -2], [3, 2, 1]], "nearest_image_Å": 12.9}, "run_times": ["a rough start in PBEsol or PBEsol+U, an HSE06 relaxation, and the couplings in HSE06 and then in the three other methods, in VASP (189 atoms): 4,975 s on 16 vCPUs (AMD EPYC).", "a rough start in PBEsol or PBEsol+U and an HSE06 relaxation of the other state, in VASP (189 atoms): 1,611 s on 16 vCPUs (AMD EPYC)."]}